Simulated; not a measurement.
{"formula": "LaOCl", "space_group": "P4/nmm", "property": "relaxed structure and ground state", "method": {"name": "vdW-DF-cx", "program": "VASP 6.6.1", "in_general": "The crystal is relaxed with density functional theory in VASP, a plane-wave PAW code, using vdW-DF-cx, a nonlocal van der Waals functional, with spin. DFT starts from a learned potential's guess (PET-MAD or PET-OMat) where that lies near the starting structure, and from the starting structure too where the guess goes far. A few collinear magnetic orders are tried wherever a moment survives, and the relaxation keeps the starting symmetry unless such an order lowers it. All this is at 0 K, for perfectly ordered crystals, without zero-point energy, spin–orbit coupling or a Hubbard U. VASP gives the energies, forces and stresses, and our own optimiser moves the atoms and the cell, with the stress corrected for the finite cutoff."}, "values": {"volume_Å3_per_atom": 19.03, "density_g_per_cm3": 5.54, "formation_energy_eV_per_atom": -3.353, "band_gap_eV": 3.96, "least_direct_gap_eV": 3.96, "magnetic_order": "none"}, "structure": {"origin_choice": 2, "cell": {"a": 4.078, "c": 6.867}, "sites": [["La", "2c", 0.25, 0.25, 0.1766], ["O", "2a", 0.75, 0.25, 0], ["Cl", "2c", 0.25, 0.25, 0.6317]], "relaxed_in": "vdW-DF-cx", "starting_structure": "a measured one from the Crystallography Open Database", "before_relaxation": {"space_group": "P4/nmm", "origin_choice": 2, "cell": {"a": 4.12, "c": 6.883}, "sites": [["La", "2c", 0.25, 0.25, 0.1756], ["O", "2a", 0.75, 0.25, 0], ["Cl", "2c", 0.25, 0.25, 0.6299]]}}, "measured": ["Measured at 293 K: a = 4.120 Å and c = 6.883 Å (Maslen et al., Acta Crystallographica B, 1996; COD 2101549). The relaxed volume is 2.3% smaller. In the measured cell, the relaxed fractional coordinates put every atom within 0.02 Å of its measured place."], "notes_on_the_results": {"notes": ["Relaxed LaOCl: space group P4/nmm, 6 atoms in the primitive cell, 19.03 Å³ per atom, 5.54 g/cm³", "Neighbours: La has 4 O at 2.37 Å and 5 Cl (1 at 3.12 and 4 at 3.17 Å) [1 more Cl at 3.74 Å]. O has 4 La at 2.37 Å. Cl has 5 La (1 at 3.12 and 4 at 3.17 Å). The shortest La–La distance is 3.77 Å.", "Formation energy: −3.353 eV per atom, from double hcp La (space group P6_3/mmc), O₂ molecules and Cl₂ molecules.", "Magnetism: no moments survive from a start with parallel spins.", "Band gap (vdW-DF-cx): 3.96 eV, direct, at Γ."]}, "run_times": {"this_calculation": ["VASP, vdW-DF-cx single point, 2 runs (6 atoms): 45 s (75 k-points, spin-polarised, light settings) and 53 s (150 k-points) on 16 vCPUs (AMD EPYC).", "The learned potential PET-OMat, finite-difference Hessian to precondition DFT's relaxation (6 atoms): 11 s on 4 vCPUs (AMD EPYC).", "VASP, vdW-DF-cx relaxation (6 atoms, 75 k-points, 4 steps): 98 s on 16 vCPUs (AMD EPYC).", "VASP, vdW-DF-cx single point with band energies (6 atoms, 72 k-points, bands at 82 k-points): 62 s on 16 vCPUs (AMD EPYC).", "Together these used 70 vCPU-minutes."]}}